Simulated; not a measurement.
{"formula": "Rh2HfAl", "space_group": "Fm-3m", "property": "magnetic moments under pressure", "method": {"name": "r²SCAN, from cells of slightly less and more volume with the shape and atoms relaxed, at 0 K", "program": "dft", "known_error": "In our tests of r²SCAN on three strongly magnetic metals, the net moment's fall with pressure was within 12% of the measured one in two of them, but three times too small in YFe₂, and in 29 crystals whose d ln m/d ln V was 1 or more, another meta-GGA found no magnetic order in half, and typically differed by a factor of two in the rest."}, "notes": ["The values leave out spin–orbit coupling."], "caution": "Some of these results are doubtful; see the notes after them.", "structure": {"cell": {"a": 6.262}, "sites": [["Rh", "8c", 0.25, 0.25, 0.25], ["Hf", "4a", 0, 0, 0], ["Al", "4b", 0.5, 0.5, 0.5]], "relaxed_in": "r²SCAN", "starting_structure": "a calculated one from the Materials Project"}, "values": {"log_moment_slope_with_log_volume": null, "hydrostatic_bulk_modulus_GPa": 202}, "ground_state": {"method": "r²SCAN", "program": "dft", "energy_above_hull_meV_per_atom": 20, "magnetic_order": "ferromagnetic", "kind_of_order_is_decided_in_this_method": false}, "notes_on_the_results": {"notes": ["With 2% less and more volume (steps of 0.02 in ln V), and the shape and atoms relaxed, in the same magnetic order, the pressure changes by +4.24 and −3.86 GPa, which is a bulk modulus of 202 GPa.", "In this method a strain lowers the structure's energy, so it is mechanically unstable, and these results are for it with its symmetry kept.", "The remaining notes are on the crystal's structure and ground state.", "The crystal lies 20 meV per atom above another structure of this formula, one from OQMD in space group I4/mmm.", "The magnetic order is undecided, since the lowest states are too close to rank with confidence. DFT often gives a metal weak moments that the real one lacks, so this one's may not be real.", "The moments vanish in a run with spin–orbit coupling, so the magnetic order that is given may exist only without it.", "The run with spin–orbit coupling was repeated from larger moments and by direct minimisation, which found no state that keeps the moments. No other order of spins was started. On the same coarse k-mesh, a run without the coupling has 72% of the ground state's largest moment, so these runs can't show what the coupling does to the ground state's own moments. The first runs, with the coupling and without it, were on the DFT code, and the repeats on 0.2.0."]}, "run_times": {"this_property": ["r²SCAN relaxation in a fixed cell, 3 runs (4 atoms, 15×15×15 k-mesh, spin-polarised, 1 step): 6 to 9 s each on 16 vCPUs (Intel Xeon), summing to 23 s."]}}